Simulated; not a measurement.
{"formula": "SrMnSb2", "space_group": "P4/nmm", "property": "optical response and colour of a metal", "method": {"name": "r²SCAN+rVV10", "program": "dft", "known_error": "In our tests on 21 metals, its reflectance near 633 nm missed the measured one by 4 percentage points in the median, but by 19 to 28 in copper, TiN and AuAl₂, and in an earlier test by 38 in VN."}, "notes": ["The spectrum is that of independent particles, without local fields or spin–orbit coupling. The free electrons' damping isn't calculated, but taken as 0.1 eV. The transitions between bands are smeared by 0.1 eV, and their lifetimes, which would smooth peaks and dips, are left out.", "A reflectance is a flat surface's at normal incidence, and the colour is that of its mirror reflection in daylight. They and ε are means over polarisations. The film is free-standing and has that mean ε, and the sunlight is AM1.5G. The sphere is far smaller than the wavelength, and a value for a range is a mean over photon energy. The dip is the lowest clear local minimum from 390 to 750 nm, and its place is only rough.", "These are the figures of the magnetic order that is given, and can change much with that order. The plasma energy and colour can be far off if the moments are false.", "The lowest plasmon is taken as the first energy at which ε₁ rises through zero with an ε₂ under 2, or under 5 if that zero is sharp. The strongest peak of energy loss can lie far higher. Over 8 eV ε₁ often grazes zero, so the plasmon can be many eV wide, and another zero could have counted. Its energy hasn't been tested against measurement.", "The remaining notes are on the crystal's structure and ground state.", "r²SCAN+rVV10 can give a metal moments that are too large, or that the real one lacks, and can choose the wrong order."], "values": {"unscreened_plasma_energy_of_free_electrons_eV": 4.05, "least_unscreened_plasma_energy_over_polarisations_eV": 0.21, "polarisation_of_plasmon_and_onset": "across c", "lowest_plasmon_eV": 13.73, "interband_onset_eV": null, "reflectance_percent": {"450 nm": 34, "550 nm": 32, "633 nm": 35, "650 nm": 37}, "permittivity_at_633_nm": {"ε1": 3.3, "ε2": 7.5}, "dip_in_reflectance": {"wavelength_nm": 540, "reflectance_percent": 32}, "interband_ε2": {"0.5 eV": 2.5, "0.75 eV": 13, "1 eV": 7.4, "1.25 eV": 5.9, "1.5 eV": 5.8, "2 eV": 7.2, "3 eV": 9.6, "5 eV": 8.1}, "colour_CIELAB": {"L*": 64, "a*": 1, "b*": -3, "C*": 3}, "sunlight_absorbed_by_an_opaque_piece_percent": 53, "daylight_through_a_10_nm_film_percent": 48, "width_of_hyperbolic_range_eV": 1.06, "absorption_of_a_small_sphere_in_water_um2_per_um3": {"400 to 700 nm": 17, "700 to 1350 nm": 9.4}, "mean_interband_ε2_from_800_to_2500_nm": 7.4}, "structure": {"origin_choice": 2, "cell": {"a": 4.391, "c": 11.574}, "sites": [["Sr", "2c", 0.25, 0.25, 0.2735], ["Mn", "2a", 0.75, 0.25, 0], ["Sb", "2b", 0.75, 0.25, 0.5], ["Sb", "2c", 0.25, 0.25, 0.8566]], "relaxed_in": "r²SCAN+rVV10", "starting_structure": "a calculated one from the Materials Project"}, "ground_state": {"method": "r²SCAN+rVV10", "program": "dft", "energy_above_hull_meV_per_atom": 0, "magnetic_order": "antiferromagnetic"}, "notes_on_the_results": {"notes": ["The free electrons' plasma energy is 4.05 eV (5.0 across c and 0.2 along c). The plasmon is given for light polarised across c, where the crystal conducts best. That polarisation's ε₁ first rises through zero at 1.94 eV, but with an ε₂ of 7.1 that is too damped to count as a plasmon. The lowest zero that is sharp, or has little loss, is the plasmon at 13.73 eV.", "Up to 8 eV, the mean ε₂ of the transitions between bands has local peaks of 14 at 0.8 eV, 10 at 2.9 eV and 11 at 4.3 eV. For light polarised across c, the ε₂ of the transitions between bands is already over 1 at 0.3 eV, the lowest energy that is looked at, so no onset is given. A clear window, in which it stays under 1 just above the plasmon, is looked for only where the plasmon lies under 5 eV.", "Between 0.5 and 5 eV, a small sphere of it in water absorbs with its most prominent peak at 1.92 eV, where its cross-section for each volume is 18 μm² per μm³ and ε is −0.18 + 7.2i for the polarisation that absorbs most. By 5 eV that cross-section has risen further, to 52. The sphere's plasmon needs ε₁ near −3.5 and a small ε₂.", "From 0.3 eV, the lowest energy that is looked at, to 1.36 eV the crystal is hyperbolic: ε₁ is negative for one polarisation and positive for another, and in both larger in size than ε₂. The loss matters least at 0.50 eV, where ε is −103 + 22i across c and 14 + 1.1i along c. Its upper end is set by the negative ε₁, and just beyond it ε is −8.2 + 8.3i across c."]}, "run_times": {"this_property": ["r²SCAN+rVV10 single point with independent-particle optics (8 atoms, 384 k-points, 82 empty bands, spin-polarised): 36 min on 16 vCPUs (AMD EPYC)."]}}